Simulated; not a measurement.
{"formula": "CuPdAsO6", "space_group": "P-31c", "property": "magnetic moments under pressure", "method": {"name": "r²SCAN, from cells of slightly less and more volume with the shape and atoms relaxed, at 0 K", "program": "dft", "known_error": "In our tests of r²SCAN on three strongly magnetic metals, the net moment's fall with pressure was within 12% of the measured one in two of them, but three times too small in YFe₂, and in 29 crystals whose d ln m/d ln V was 1 or more, another meta-GGA found no magnetic order in half, and typically differed by a factor of two in the rest."}, "notes": ["The remaining notes are on the crystal's structure and ground state.", "r²SCAN binds monovalent Cu in oxides too weakly against divalent Cu and the metal, by about 0.1 eV for each Cu atom in our test against measurement. So it makes Cu₂O unstable against CuO and Cu, though the real one is stable.", "Without a U, r²SCAN can turn an insulating oxide or halide with moments into a metal.", "r²SCAN can give a metal moments that are too large, or that the real one lacks, and can choose the wrong order."], "values": {"log_moment_slope_with_log_volume": 0.1, "hydrostatic_bulk_modulus_GPa": 162}, "structure": {"cell": {"a": 4.915, "c": 8.558}, "sites": [["Cu", "2b", 0, 0, 0], ["Pd", "2c", "1/3", "2/3", 0.25], ["As", "2d", "2/3", "1/3", 0.25], ["O", "12i", 0.0207, 0.3612, 0.6293]], "relaxed_in": "r²SCAN", "starting_structure": "a calculated one from the Alexandria database"}, "ground_state": {"method": "r²SCAN", "program": "dft", "energy_above_hull_meV_per_atom": 81, "magnetic_order": "ferromagnetic"}, "notes_on_the_results": {"notes": ["With 2% less and more volume (steps of 0.02 in ln V), and the shape and atoms relaxed, in the same magnetic order, the pressure changes by +3.42 and −3.06 GPa, which is a bulk modulus of 162 GPa. Each 1% of volume changes a by 0.23% and c by 0.55%.", "The integral of the spin density's size, which is 0.24 μB per atom, changes by −0.19% when squeezed and by +0.20% when stretched, so d ln m/d ln V is 0.10. The net moment doesn't change."]}, "run_times": {"this_property": ["r²SCAN relaxation in a fixed cell, 5 runs (18 atoms, 600 k-points, spin-polarised): from 26 s (2 steps) to 36 s (3 steps) on 16 vCPUs (AMD EPYC), summing to 2.6 min."]}}